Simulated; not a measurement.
{"formula": "Li4Ca3Mn2N6", "space_group": "C2/m", "property": "band gap", "method": {"name": "HSE06, without phonons or spin–orbit coupling", "program": "dft", "known_error": "In our tests on 44 magnetic insulators of 3d metals, HSE06 missed the measured gap, mostly an edge of absorption, by 0.7 eV on average, and was usually too wide."}, "notes": ["Whether the gap is direct is judged in the zone of the magnetic cell, which is twice as large as the crystal's primitive cell and folds its bands.", "HSE06 can hold up moments and open a false gap in a compound that is really a metal, as many with one d electron or a mixed valence are.", "The remaining notes are on the crystal's structure and ground state.", "r²SCAN can choose the wrong magnetic order, or give one to a crystal that really has none."], "values": {"band_gap_eV": 1.21, "gap_type": "indirect", "least_direct_gap_eV": 1.31}, "structure": {"cell": {"a": 5.855, "b": 9.729, "c": 5.982, "beta": 90.3}, "sites": [["Li", "8j", 0.1369, 0.3295, 0.872], ["Ca", "2a", 0, 0, 0], ["Ca", "4h", 0, 0.1782, 0.5], ["Mn", "4i", 0.3835, 0, 0.6626], ["N", "4i", 0.2884, 0, 0.3567], ["N", "8j", 0.2155, 0.3473, 0.2082]], "relaxed_in": "r²SCAN", "starting_structure": "a calculated one from the Open Quantum Materials Database"}, "ground_state": {"method": "r²SCAN", "program": "dft", "energy_above_hull_meV_per_atom": 35, "band_gap_eV": 0.41, "magnetic_order": "antiferromagnetic"}, "run_times": {"this_property": ["HSE06 single point with band energies (30 atoms, 24 k-points, bands at 7 k-points, spin-polarised): 69 s on 16 vCPUs (Intel Xeon)."]}}